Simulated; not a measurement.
{"conductor": "Ir (fcc)", "boundary": "Σ5 (210)[001] symmetric tilt boundary", "disorientation_deg": 36.9, "guest": "Zn", "series": ["The resistance that guests add to the Σ5 (210)[001] symmetric tilt boundary of Ir (fcc)", "The resistance that Zn adds to conductors' grain boundaries"], "method": "Landauer transmission at zero bias between two semi-infinite perfect crystals, from plane-wave PAW DFT in our DFT code, in r²SCAN, PBEsol, LAK (the meta-GGA of Lebeda, Aschebrock and Kümmel) and PBEsol+SOC (with spin–orbit coupling), all on one structure. The junction's potential comes from a slab of 55 atoms, with about 15 Å or more of each crystal, k-points that span 38 Å or more, a Gaussian smearing of 0.1 eV and no search for lower electronic states. Each crystal's potential comes from a bulk run of its own. The plane waves fade out smoothly around 570 eV in r²SCAN, 330 eV in PBEsol, 570 eV in LAK and 330 eV in PBEsol+SOC. The conductance per area, G, is averaged over the electrons' energies at 300 K, with the atoms at rest, and is summed over 996 inequivalent k-points in r²SCAN, which the program refined. With G₁ and G₂ the perfect crystals' ballistic conductances, the specific resistance is 1/G − (1/G₁ + 1/G₂)/2, a formula that takes the arriving electrons' directions to be randomised. 1 fΩ m² is 10⁻¹⁵ Ω m². Those sizes and methods are of the cell with 6.05 guests per nm². The clean boundary has the same cutoffs, in its own repeat.", "structure_found_by": "The clean boundary is flat, ordered and at 0 K. 5,099 trials on interatomic potentials, ranked by the learned potential PET-MAD, proposed its forms. r²SCAN relaxed the best in a periodic bicrystal, whose boundaries are about 13 Å apart, and this is the lowest that ended soundly, or the simplest that ties with it. It was then set between two perfect crystals at r²SCAN's lattice, which were held at the offset of that bicrystal's grains, and r²SCAN relaxed the 18 Å between them again, in a slab with about 7 Å or more of each. At 1.21 guests per nm², a learned potential proposed the guest's sites, r²SCAN relaxed 7 of them, and the lowest sound one was taken. Each denser cell starts from that site in a smaller repeat, with no new search, so it needn't be the lowest form at its coverage, and whether it would form wasn't calculated. Every cell was relaxed as a bicrystal with guests at one of its two boundaries, whose grains could part and slide, and then between perfect crystals as the clean one was. The guests are an ordered array, and not a random one. The dilute guest had no moment over 0.1 μB, so no cell has spin.", "tests": "On 15 ordered grain boundaries in 11 conductors, 25 Å of each crystal in the slab changed the resistance by at most 0.5%. Relaxing a region about 10 Å thicker around each of those boundaries changed its resistance by at most 2%. As a second code, SIESTA with TBtrans repeated 200 of our smaller ordered boundaries in PBEsol, on the same structures and by the same formula. Of those, 95 had a guest, and 183 were drawn at random. It gave no result on 2 more. Our DFT code's whole resistance differed from SIESTA's by a median 1.3%, and by at most 20%. In seven null tests, in which the guest was the host's own atom in a shaken supercell, the resistance came within 1.5% of the clean boundary's, and our margin for a real change is twice that. Without the refined run, what the guests add in the main method moved by a median 0.2% of the clean boundary's resistance, and by at most 3%, in 51 cells of 19 cases. A null test at copper's coherent twin was then 3.6% off, so without that run the margin is 7% at a boundary that reflects under a tenth.", "lab_check": "We found no usable measurement of what a known amount of an impurity adds to a boundary's resistance. On elemental metals' clean boundaries this method missed its lab check, as in earlier studies, since real polycrystals resisted up to several times as much.", "the_dilute_site": {"about": "In r²SCAN, PBEsol and RPBE, on r²SCAN's structures, scaled to each method's lattice, at a fixed length and at 0 K. A negative energy favours the boundary over the guest's lowest site in the bulk. In 20 tests, twice the area moved such an energy by about 0.04 eV on average (3 to 6% of the mean size), and by 0.2 eV at most. The lab check above isn't of these energies.", "sort": "in place of Ir", "distance_from_the_boundary's_plane_A": 1.27, "segregation_energy_eV": {"r²SCAN": -0.37, "PBEsol": -0.44, "RPBE": -0.35}}, "by_coverage": [{"guests_per_nm2": 1.21, "guests'_spacing_along_their_rows_and_between_those_A": [8.6, 9.6], "doubts": ["Some of these results are doubtful; see the notes after them."], "results": {"r²SCAN": {"specific_resistance_fOhm_m2": 0.575, "conductance_per_fOhm_m2": 0.9416, "perfect_crystal's_ballistic_conductance_per_fOhm_m2": 2.05, "percent_of_channels_reflected": 54.1, "program's_estimate_of_the_k_sum's_error_in_the_conductance_percent": 0.9}, "PBEsol": {"specific_resistance_fOhm_m2": 0.561, "conductance_per_fOhm_m2": 0.9566, "perfect_crystal's_ballistic_conductance_per_fOhm_m2": 2.07, "percent_of_channels_reflected": 53.7, "program's_estimate_of_the_k_sum's_error_in_the_conductance_percent": 0.8}, "LAK": {"specific_resistance_fOhm_m2": 0.611, "conductance_per_fOhm_m2": 0.9042, "perfect_crystal's_ballistic_conductance_per_fOhm_m2": 2.02, "percent_of_channels_reflected": 55.2, "program's_estimate_of_the_k_sum's_error_in_the_conductance_percent": 0.9}, "PBEsol+SOC": {"specific_resistance_fOhm_m2": 0.603, "conductance_per_fOhm_m2": 0.8971, "perfect_crystal's_ballistic_conductance_per_fOhm_m2": 1.95, "percent_of_channels_reflected": 54.1, "program's_estimate_of_the_k_sum's_error_in_the_conductance_percent": 0.9}}, "clean_boundary's_specific_resistance_fOhm_m2": {"r²SCAN": 0.456, "PBEsol": 0.448, "LAK": 0.485, "PBEsol+SOC": 0.496}, "added_resistance_fOhm_m2": {"r²SCAN": 0.119, "PBEsol": 0.113, "LAK": 0.126, "PBEsol+SOC": 0.107}, "added_as_percent_of_the_clean": {"r²SCAN": 26, "PBEsol": 25, "LAK": 26, "PBEsol+SOC": 22}, "agreement": "All 4 methods with a value have it raise the resistance, by 22% to 26%.", "in_r²SCAN": {"guest's_neighbours_within_1.25_times_its_shortest_bonds_A": {"Ir": [2.41, 2.57, 2.61, 2.61, 2.7, 2.7, 2.71, 2.71, 3.0, 3.0]}, "widening_over_the_clean_boundary_A": -0.03, "grains'_slide_from_the_start_A": 0.1, "largest_change_in_a_distance_under_3.5_A_from_the_start_A": 0.04, "guest's_Bader_charge_e": 0.61}, "notes_on_the_results": {"doubts": ["In r²SCAN and PBEsol and LAK and PBEsol+SOC this cell or the clean one lacks the second, refined self-consistent run, so their difference is less sure."]}}, {"guests_per_nm2": 3.03, "guests'_spacing_along_their_rows_and_between_those_A": [4.7, 7.0], "doubts": ["Some of these results are doubtful; see the notes after them."], "results": {"r²SCAN": {"specific_resistance_fOhm_m2": 0.777, "conductance_per_fOhm_m2": 0.7906, "perfect_crystal's_ballistic_conductance_per_fOhm_m2": 2.05, "percent_of_channels_reflected": 61.4, "program's_estimate_of_the_k_sum's_error_in_the_conductance_percent": 0.9}, "PBEsol": {"specific_resistance_fOhm_m2": 0.751, "conductance_per_fOhm_m2": 0.8092, "perfect_crystal's_ballistic_conductance_per_fOhm_m2": 2.06, "percent_of_channels_reflected": 60.8, "program's_estimate_of_the_k_sum's_error_in_the_conductance_percent": 0.9}, "LAK": {"specific_resistance_fOhm_m2": 0.831, "conductance_per_fOhm_m2": 0.7541, "perfect_crystal's_ballistic_conductance_per_fOhm_m2": 2.02, "percent_of_channels_reflected": 62.6, "program's_estimate_of_the_k_sum's_error_in_the_conductance_percent": 0.8}, "PBEsol+SOC": {"specific_resistance_fOhm_m2": 0.776, "conductance_per_fOhm_m2": 0.777, "perfect_crystal's_ballistic_conductance_per_fOhm_m2": 1.96, "percent_of_channels_reflected": 60.3, "program's_estimate_of_the_k_sum's_error_in_the_conductance_percent": 0.9}}, "clean_boundary's_specific_resistance_fOhm_m2": {"r²SCAN": 0.456, "PBEsol": 0.448, "LAK": 0.485, "PBEsol+SOC": 0.496}, "added_resistance_fOhm_m2": {"r²SCAN": 0.321, "PBEsol": 0.303, "LAK": 0.346, "PBEsol+SOC": 0.28}, "added_as_percent_of_the_clean": {"r²SCAN": 70, "PBEsol": 68, "LAK": 71, "PBEsol+SOC": 56}, "agreement": "All 4 methods with a value have it raise the resistance, by 56% to 71%.", "in_r²SCAN": {"guest's_neighbours_within_1.25_times_its_shortest_bonds_A": {"Ir": [2.41, 2.56, 2.6, 2.62, 2.67, 2.67, 2.68, 2.68, 3.02, 3.04]}, "widening_over_the_clean_boundary_A": -0.07, "grains'_slide_from_the_start_A": 0.2, "largest_change_in_a_distance_under_3.5_A_from_the_start_A": 0.15, "guest's_Bader_charge_e": 0.6}, "notes_on_the_results": {"doubts": ["In r²SCAN and PBEsol and LAK and PBEsol+SOC this cell or the clean one lacks the second, refined self-consistent run, so their difference is less sure."]}}, {"guests_per_nm2": 6.05, "guests'_spacing_along_their_rows_and_between_those_A": [3.8, 4.3], "doubts": ["Some of these results are doubtful; see the notes after them."], "results": {"r²SCAN": {"specific_resistance_fOhm_m2": 1.01, "conductance_per_fOhm_m2": 0.6685, "perfect_crystal's_ballistic_conductance_per_fOhm_m2": 2.05, "percent_of_channels_reflected": 67.4, "program's_estimate_of_the_k_sum's_error_in_the_conductance_percent": 0.8}, "PBEsol": {"specific_resistance_fOhm_m2": 0.963, "conductance_per_fOhm_m2": 0.6909, "perfect_crystal's_ballistic_conductance_per_fOhm_m2": 2.06, "percent_of_channels_reflected": 66.5, "program's_estimate_of_the_k_sum's_error_in_the_conductance_percent": 0.7}, "LAK": {"specific_resistance_fOhm_m2": 1.08, "conductance_per_fOhm_m2": 0.6333, "perfect_crystal's_ballistic_conductance_per_fOhm_m2": 2.02, "percent_of_channels_reflected": 68.6, "program's_estimate_of_the_k_sum's_error_in_the_conductance_percent": 0.8}, "PBEsol+SOC": {"specific_resistance_fOhm_m2": 0.958, "conductance_per_fOhm_m2": 0.6809, "perfect_crystal's_ballistic_conductance_per_fOhm_m2": 1.96, "percent_of_channels_reflected": 65.2, "program's_estimate_of_the_k_sum's_error_in_the_conductance_percent": 0.8}}, "clean_boundary's_specific_resistance_fOhm_m2": {"r²SCAN": 0.456, "PBEsol": 0.448, "LAK": 0.485, "PBEsol+SOC": 0.496}, "added_resistance_fOhm_m2": {"r²SCAN": 0.553, "PBEsol": 0.515, "LAK": 0.599, "PBEsol+SOC": 0.461}, "added_as_percent_of_the_clean": {"r²SCAN": 121, "PBEsol": 115, "LAK": 124, "PBEsol+SOC": 93}, "agreement": "All 4 methods with a value have it raise the resistance, by 93% to 124%.", "in_r²SCAN": {"guest's_neighbours_within_1.25_times_its_shortest_bonds_A": {"Ir": [2.39, 2.52, 2.6, 2.6, 2.6, 2.62, 2.68, 2.68]}, "widening_over_the_clean_boundary_A": -0.16, "grains'_slide_from_the_start_A": 0.33, "largest_change_in_a_distance_under_3.5_A_from_the_start_A": 0.15, "guest's_Bader_charge_e": 0.58}, "notes_on_the_results": {"doubts": ["In r²SCAN and PBEsol and LAK and PBEsol+SOC this cell or the clean one lacks the second, refined self-consistent run, so their difference is less sure.", "In the transmission's longer slab r²SCAN leaves a force of 0.12 eV/Å on a relaxed atom."]}}], "the_boundary": {"about": "In r²SCAN, for the clean boundary in the periodic bicrystal. A bond joins atoms within 3.28 Å. An atom is disturbed if its neighbours lie, as a root mean square, over a tenth of the shortest bond from their places in either grain.", "lattice_constants_A": [3.845, 3.845, 3.845], "energy_J_m2": 1.634, "excess_volume_A3_per_A2": 0.4, "repeat's_area_A2": 16.5, "the_boundary's_plane_is": "a mirror", "disturbed_atoms_per_nm2": 30.3, "net_bonds_missing_per_nm2": 18.2, "shortest_distances_A": {"bicrystal": {"Ir–Ir": 2.41}, "bulk": {"Ir–Ir": 2.72}}}, "structure_at_6.05_guests_per_nm2": {"guest's_place_among_the_atoms_between_counted_from_0": 9, "repeat_in_the_plane_A": [[3.845, 0.0, 0.0], [1.9225, 4.2988, 0.0]], "lower_crystal": {"fills_the_heights_below_A": 4.042, "vectors_A": [[-3.845, 0.0, 0.0], [-1.9225, -4.2988, 0.0], [-1.9225, -1.7195, 0.8598]], "atoms_A": [["Ir", 3.843, 1.396, 7.051]]}, "atoms_between_A": [["Ir", 3.843, 2.262, 4.477], ["Ir", 1.921, 0.54, 5.332], ["Ir", 1.921, 3.119, 6.188], ["Ir", 3.843, 1.411, 7.049], ["Ir", 3.843, 3.98, 7.903], ["Ir", 1.921, 2.252, 8.781], ["Ir", 3.843, 0.559, 9.609], ["Ir", 3.843, 3.082, 10.472], ["Ir", 1.921, 1.44, 11.334], ["Zn", 1.921, 3.978, 11.97], ["Ir", 3.843, 1.945, 13.249], ["Ir", 1.92, 3.584, 14.328], ["Ir", 1.92, 1.065, 14.953], ["Ir", 3.843, 2.758, 15.878], ["Ir", 3.843, 0.198, 16.78], ["Ir", 1.92, 1.899, 17.592], ["Ir", 3.843, 3.621, 18.463], ["Ir", 3.843, 1.041, 19.346], ["Ir", 1.92, 2.754, 20.169], ["Ir", 1.92, 0.18, 21.041], ["Ir", 3.843, 1.908, 21.915]], "upper_crystal": {"fills_the_heights_above_A": 22.331, "vectors_A": [[3.845, 0.0, 0.0], [1.9225, 4.2988, 0.0], [1.9225, 1.7195, 0.8598]], "atoms_A": [["Ir", 1.92, 2.759, 20.181]]}}, "run_times": ["r²SCAN relaxation between two leads, in our DFT code, 2 runs (37 atoms): 56 to 173 s each on 16 vCPUs (AMD EPYC, Intel Xeon).", "r²SCAN relaxation of a bicrystal and its third vector, in our DFT code (150 atoms): 690 s on 32 vCPUs (AMD EPYC 9755).", "r²SCAN relaxation of a bicrystal and its third vector, in our DFT code (150 atoms): 14 s on one H100.", "r²SCAN relaxation between two leads, in our DFT code, 2 runs (74 to 185 atoms): 336 to 846 s each on 32 vCPUs (AMD EPYC).", "r²SCAN transmission in our DFT code, 2 runs (110 to 275 atoms): 121 to 390 s each on one H100.", "PBEsol transmission in our DFT code, 2 runs (110 to 275 atoms): 74 to 239 s each on one H100.", "LAK transmission in our DFT code, 2 runs (110 to 275 atoms): 121 to 350 s each on one H100.", "PBEsol+SOC transmission in our DFT code, 3 runs (55 to 275 atoms): 140 to 1,460 s each on one H100.", "r²SCAN transmission in our DFT code, 2 runs (55 atoms): 413 to 1,552 s each on 16 vCPUs (AMD EPYC, Intel Xeon 6975P-C).", "PBEsol transmission in our DFT code, 2 runs (55 atoms): 378 to 478 s each on 16 vCPUs (AMD EPYC, AMD EPYC 9R45).", "LAK transmission in our DFT code, 2 runs (55 atoms): 448 to 841 s each on 16 vCPUs (AMD EPYC).", "PBEsol+SOC transmission in our DFT code (55 atoms): 3,460 s on 32 vCPUs (Intel Xeon).", "r²SCAN relaxation of a bicrystal and its third vector, in our DFT code, 4 runs (30 to 60 atoms): 53 to 191 s each on 16 vCPUs (AMD EPYC, AMD EPYC 9755)."]}